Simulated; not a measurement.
{"formula": "ScRuB4", "space_group": "Cmmm", "property": "optical response and colour of a metal", "method": {"name": "r²SCAN", "program": "dft", "known_error": "In our tests on 21 metals, its reflectance near 633 nm missed the measured one by 4 percentage points in the median, but by 19 to 28 in copper, TiN and AuAl₂, and in an earlier test by 38 in VN."}, "notes": ["The spectrum is that of independent particles, without local fields or spin–orbit coupling. The free electrons' damping isn't calculated, but taken as 0.1 eV. The transitions between bands are smeared by 0.1 eV, and their lifetimes, which would smooth peaks and dips, are left out.", "A reflectance is a flat surface's at normal incidence, and the colour is that of its mirror reflection in daylight. They and ε are means over polarisations. The film is free-standing and has that mean ε, and the sunlight is AM1.5G. The sphere is far smaller than the wavelength, and a value for a range is a mean over photon energy.", "The lowest plasmon is taken as the first energy at which ε₁ rises through zero with an ε₂ under 2, or under 5 if that zero is sharp. The strongest peak of energy loss can lie far higher. Over 8 eV ε₁ often grazes zero, so the plasmon can be many eV wide, and another zero could have counted. Its energy hasn't been tested against measurement."], "structure": {"cell": {"a": 7.198, "b": 9.144, "c": 3.433}, "sites": [["Sc", "4i", 0, 0.2001, 0], ["Ru", "4g", 0.3137, 0, 0], ["B", "4h", 0.1203, 0, 0.5], ["B", "4j", 0, 0.4062, 0.5], ["B", "8q", 0.2223, 0.3399, 0.5]], "relaxed_in": "r²SCAN", "starting_structure": "a calculated one, made by putting other elements into a structure from the Materials Project or the Crystallography Open Database and relaxing it with the learned potential PET-OMat"}, "values": {"unscreened_plasma_energy_of_free_electrons_eV": 3.66, "least_unscreened_plasma_energy_over_polarisations_eV": 2.95, "polarisation_of_plasmon_and_onset": "along a", "lowest_plasmon_eV": 22.59, "interband_onset_eV": null, "reflectance_percent": {"450 nm": 48, "550 nm": 46, "633 nm": 47, "650 nm": 47}, "permittivity_at_633_nm": {"ε1": 9.4, "ε2": 18}, "interband_ε2": {"0.5 eV": 25, "0.75 eV": 23, "1 eV": 16, "1.25 eV": 17, "1.5 eV": 17, "2 eV": 18, "3 eV": 17, "5 eV": 9.6}, "colour_CIELAB": {"L*": 74, "a*": 1, "b*": -2, "C*": 2}, "sunlight_absorbed_by_an_opaque_piece_percent": 51, "daylight_through_a_10_nm_film_percent": 26, "width_of_hyperbolic_range_eV": 0.0, "absorption_of_a_small_sphere_in_water_um2_per_um3": {"400 to 700 nm": 12, "700 to 1350 nm": 5.6}, "mean_interband_ε2_from_800_to_2500_nm": 19}, "ground_state": {"method": "r²SCAN", "program": "dft", "energy_above_hull_meV_per_atom": 31, "magnetic_order": "none"}, "notes_on_the_results": {"notes": ["The free electrons' plasma energy is 3.66 eV (4.6 along a, 2.9 along b and 3.2 along c). The plasmon is given for light polarised along a, where the crystal conducts best. That polarisation's ε₁ first rises through zero at 1.45 eV, but with an ε₂ of 12 that is too damped to count as a plasmon. The lowest zero that is sharp, or has little loss, is the plasmon at 22.59 eV.", "For light polarised along a, the ε₂ of the transitions between bands is already over 1 at 0.3 eV, the lowest energy that is looked at, so no onset is given. A clear window, in which it stays under 1 just above the plasmon, is looked for only where the plasmon lies under 5 eV.", "At 633 nm, depending on the polarisation, it reflects 46% along a, 44% along b and 52% along c, a contrast of 8 points.", "The absorption of a small sphere of it in water has no strong, clear peak between 0.5 and 5 eV, but rises to 51 μm² per μm³ by 5 eV. The sphere's plasmon needs ε₁ near −3.5 and a small ε₂.", "From 3.99 eV to 8 eV, the highest that is looked at, ε₁ is negative for one polarisation and positive for another, and that is the widest of several such stretches. But to count as hyperbolic it has to be larger in size than ε₂ in both, and no such range is 0.05 eV wide. Within that stretch it comes nearest at 7.99 eV, where ε is 1.3 + 7.4i along a, 1.9 + 6.3i along b and −2.2 + 7.5i along c.", "The remaining notes are on the crystal's structure and ground state.", "Another structure of this formula, one built by analogy with a form of LuRuB₄, in space group Pbam, lies 5 meV per atom below the crystal."]}, "run_times": {"this_property": ["r²SCAN single point with independent-particle optics (12 atoms, 504 k-points, 252-point k-mesh for the optics, 101 bands, k·p interpolation between the k-points): 53 s on 4 vCPUs (AMD EPYC)."]}}